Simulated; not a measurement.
{"series": "AlN with 8 X on cation sites and 4 V on cation sites, in a cell of 48 formula units, stress-free", "what_changes": "the element X", "about": "These values are gathered from the members' own records, and the series may have further members that aren't given here. A pair of members is compared in the methods that have both. The methods disagree on it if two put it in opposite orders, each by more than any stated margin, and it's otherwise too close to tell if one is within that margin. Signs are counted likewise. A percentage is null where the mean size is within the margin. Agreement between methods doesn't show that they're right.", "quantities": [{"quantity": "the rock salt phase's energy over the wurtzite phase's, in meV per formula unit", "methods_and_checks": ["DFT, from structures that the learned potential PET-MAD proposed. Each semilocal functional has its own relaxations, and any other method is a single point on those of r²SCAN+rVV10. Rock salt's cations are always quasi-random. The nearest checks against measurements follow, for r²SCAN+rVV10. The dopant's share past which rock salt is lower than wurtzite, against where it first appears in films: 33% off on 4 values (mark 25%). This missed our marks. It's 49% against 35 to 40% in AlScN, 37% against 58% in ZnMgO, and 19% against 30% in AlCrN."], "members": [{"member": "Mg", "r²SCAN+rVV10": 197.5, "r²SCAN": 239.9, "PBEsol": 119.0, "LDA": 96.8, "HSE06": 211.2}, {"member": "Ca", "r²SCAN+rVV10": 283.0, "r²SCAN": 323.5, "PBEsol": 197.3, "LDA": 178.9, "HSE06": 300.4}, {"member": "Zn", "r²SCAN+rVV10": 351.6, "r²SCAN": 395.6, "PBEsol": 271.9, "LDA": 260.3, "HSE06": 366.1}], "agreement": {"margin": 2.0, "all methods": {"on_each_member's_sign": {"agree": 3, "disagree": 0}, "on_each_pair's_order": {"agree": 3, "disagree": 0}}, "r²SCAN against r²SCAN+rVV10": {"on_each_member's_sign": {"agree": 3, "disagree": 0}, "on_each_pair's_order": {"agree": 3, "disagree": 0}, "mean_difference": 42.3, "mean_absolute_difference_as_percent_of_the_mean_size": 15.3, "mean_absolute_difference_in_changes_between_members_as_percent_of_their_mean_size": 2.3}, "PBEsol against r²SCAN+rVV10": {"on_each_member's_sign": {"agree": 3, "disagree": 0}, "on_each_pair's_order": {"agree": 3, "disagree": 0}, "mean_difference": -81.3, "mean_absolute_difference_as_percent_of_the_mean_size": 29.3, "mean_absolute_difference_in_changes_between_members_as_percent_of_their_mean_size": 4.7}, "LDA against r²SCAN+rVV10": {"on_each_member's_sign": {"agree": 3, "disagree": 0}, "on_each_pair's_order": {"agree": 3, "disagree": 0}, "mean_difference": -98.7, "mean_absolute_difference_as_percent_of_the_mean_size": 35.6, "mean_absolute_difference_in_changes_between_members_as_percent_of_their_mean_size": 8.3}, "HSE06 against r²SCAN+rVV10": {"on_each_member's_sign": {"agree": 3, "disagree": 0}, "on_each_pair's_order": {"agree": 3, "disagree": 0}, "mean_difference": 15.2, "mean_absolute_difference_as_percent_of_the_mean_size": 5.5, "mean_absolute_difference_in_changes_between_members_as_percent_of_their_mean_size": 2.4}}}, {"quantity": "the wurtzite phase's gap, in eV", "methods_and_checks": ["DFT, from structures that the learned potential PET-MAD proposed. Each semilocal functional has its own relaxations, and any other method is a single point on those of r²SCAN+rVV10. The gap counts a defect's level. The nearest checks against measurements follow. The HSE06 gap, against AlScN, AlBN, AlYN and ZnMgO films: 12% off on 13 values (mark 10%); the changes are 39% off; 7 of 8 go the right way. This missed our marks."], "members": [{"member": "Mg", "r²SCAN+rVV10": 1.03, "r²SCAN": 1.04, "PBEsol": 0.85, "LDA": 0.83, "HSE06": 1.98}, {"member": "Ca", "r²SCAN+rVV10": 0.78, "r²SCAN": 0.79, "PBEsol": 0.64, "LDA": 0.61, "HSE06": 1.71}, {"member": "Zn", "r²SCAN+rVV10": 0.57, "r²SCAN": 0.58, "PBEsol": 0.44, "LDA": 0.4, "HSE06": 1.53}], "agreement": {"margin": 0.03, "all methods": {"on_each_member's_sign": {"agree": 3, "disagree": 0}, "on_each_pair's_order": {"agree": 3, "disagree": 0}}, "r²SCAN against r²SCAN+rVV10": {"on_each_member's_sign": {"agree": 3, "disagree": 0}, "on_each_pair's_order": {"agree": 3, "disagree": 0}, "mean_difference": 0.01, "mean_absolute_difference_as_percent_of_the_mean_size": 1.3, "mean_absolute_difference_in_changes_between_members_as_percent_of_their_mean_size": 0.0}, "PBEsol against r²SCAN+rVV10": {"on_each_member's_sign": {"agree": 3, "disagree": 0}, "on_each_pair's_order": {"agree": 3, "disagree": 0}, "mean_difference": -0.15, "mean_absolute_difference_as_percent_of_the_mean_size": 18.9, "mean_absolute_difference_in_changes_between_members_as_percent_of_their_mean_size": 10.9}, "LDA against r²SCAN+rVV10": {"on_each_member's_sign": {"agree": 3, "disagree": 0}, "on_each_pair's_order": {"agree": 3, "disagree": 0}, "mean_difference": -0.18, "mean_absolute_difference_as_percent_of_the_mean_size": 22.7, "mean_absolute_difference_in_changes_between_members_as_percent_of_their_mean_size": 6.5}, "HSE06 against r²SCAN+rVV10": {"on_each_member's_sign": {"agree": 3, "disagree": 0}, "on_each_pair's_order": {"agree": 3, "disagree": 0}, "mean_difference": 0.947, "mean_absolute_difference_as_percent_of_the_mean_size": 119.3, "mean_absolute_difference_in_changes_between_members_as_percent_of_their_mean_size": 6.5}}}, {"quantity": "the barrier to uniform reversal by the layered hexagonal structure, in meV per formula unit", "methods_and_checks": ["DFT, from structures that the learned potential PET-MAD proposed. Each semilocal functional has its own relaxations, and any other method is a single point on those of r²SCAN+rVV10. A barrier is its top over the starting state, so it leaves out the larger climb from any lower structure on the way. Barriers have no measured values. The nearest checks against measurements follow, for r²SCAN+rVV10. The steepest slope of a uniform reversal's energy against its polarisation, in stress-free cells, against alloy films' coercive fields: 4.0 times as large on 9 values (mark 50%). This missed our marks. In clamped AlScN it's 6 times. Films switch by nuclei and moving walls. That slope's relative changes, against those of coercive fields: the changes are 39% off; 12 of 14 go the right way. This met our marks."], "members": [{"member": "Mg", "r²SCAN+rVV10": 146.9, "r²SCAN": 156.4, "PBEsol": 119.6, "LDA": 113.3, "HSE06": 155.8}, {"member": "Ca", "r²SCAN+rVV10": 228.6, "r²SCAN": 239.8, "PBEsol": 181.8, "LDA": 173.7, "HSE06": 238.8}, {"member": "Zn", "note": "Its own record lists a doubt. The search for electronic states lowered the top of the route by the layered hexagonal structure by 0.06 eV a cell in r²SCAN+rVV10 and 0.06 eV a cell in r²SCAN. The lower energy is used, but the atoms weren't relaxed again in that state. In r²SCAN+rVV10 the top of the route by the layered hexagonal structure has almost no gap, for which the run's four k-points are few.", "r²SCAN+rVV10": 222.4, "r²SCAN": 233.7, "PBEsol": 189.9, "LDA": 186.2, "HSE06": 234.4}], "agreement": {"margin": 2.0, "all methods": {"on_each_member's_sign": {"agree": 3, "disagree": 0}, "on_each_pair's_order": {"agree": 2, "disagree": 1}}, "r²SCAN against r²SCAN+rVV10": {"on_each_member's_sign": {"agree": 3, "disagree": 0}, "on_each_pair's_order": {"agree": 3, "disagree": 0}, "mean_difference": 10.7, "mean_absolute_difference_as_percent_of_the_mean_size": 5.4, "mean_absolute_difference_in_changes_between_members_as_percent_of_their_mean_size": 2.2}, "PBEsol against r²SCAN+rVV10": {"on_each_member's_sign": {"agree": 3, "disagree": 0}, "on_each_pair's_order": {"agree": 2, "disagree": 1}, "mean_difference": -35.5, "mean_absolute_difference_as_percent_of_the_mean_size": 17.8, "mean_absolute_difference_in_changes_between_members_as_percent_of_their_mean_size": 23.9}, "LDA against r²SCAN+rVV10": {"on_each_member's_sign": {"agree": 3, "disagree": 0}, "on_each_pair's_order": {"agree": 2, "disagree": 1}, "mean_difference": -41.6, "mean_absolute_difference_as_percent_of_the_mean_size": 20.9, "mean_absolute_difference_in_changes_between_members_as_percent_of_their_mean_size": 26.1}, "HSE06 against r²SCAN+rVV10": {"on_each_member's_sign": {"agree": 3, "disagree": 0}, "on_each_pair's_order": {"agree": 3, "disagree": 0}, "mean_difference": 10.4, "mean_absolute_difference_as_percent_of_the_mean_size": 5.2, "mean_absolute_difference_in_changes_between_members_as_percent_of_their_mean_size": 3.8}}}, {"quantity": "the barrier on the lowest free path found, in meV per formula unit", "methods_and_checks": ["DFT, from structures that the learned potential PET-MAD proposed. Each semilocal functional has its own relaxations, and any other method is a single point on those of r²SCAN+rVV10. A barrier is its top over the starting state, so it leaves out the larger climb from any lower structure on the way. On a free path the rows of atoms needn't reverse in step, so its barrier depends on the cell's size. The main method is r²SCAN+rVV10. The other methods have only the saddle that is highest in the main one. Barriers have no measured values. The nearest checks against measurements follow, for r²SCAN+rVV10. The steepest slope of a uniform reversal's energy against its polarisation, in stress-free cells, against alloy films' coercive fields: 4.0 times as large on 9 values (mark 50%). This missed our marks. In clamped AlScN it's 6 times. Films switch by nuclei and moving walls. That slope's relative changes, against those of coercive fields: the changes are 39% off; 12 of 14 go the right way. This met our marks."], "members": [{"member": "Mg", "r²SCAN+rVV10": 82.2, "r²SCAN": 79.6, "PBEsol": 79.1, "LDA": 81.6, "HSE06": 80.4}, {"member": "Ca", "r²SCAN+rVV10": 74.0, "r²SCAN": 71.5, "PBEsol": 69.8, "LDA": 72.1, "HSE06": 71.7}, {"member": "Zn", "r²SCAN+rVV10": 89.0, "r²SCAN": 85.4, "PBEsol": 85.5, "LDA": 89.4, "HSE06": 85.2}], "agreement": {"margin": 2.0, "all methods": {"on_each_member's_sign": {"agree": 3, "disagree": 0}, "on_each_pair's_order": {"agree": 3, "disagree": 0}}, "r²SCAN against r²SCAN+rVV10": {"on_each_member's_sign": {"agree": 3, "disagree": 0}, "on_each_pair's_order": {"agree": 3, "disagree": 0}, "mean_difference": -2.9, "mean_absolute_difference_as_percent_of_the_mean_size": 3.5, "mean_absolute_difference_in_changes_between_members_as_percent_of_their_mean_size": 7.3}, "PBEsol against r²SCAN+rVV10": {"on_each_member's_sign": {"agree": 3, "disagree": 0}, "on_each_pair's_order": {"agree": 3, "disagree": 0}, "mean_difference": -3.6, "mean_absolute_difference_as_percent_of_the_mean_size": 4.4, "mean_absolute_difference_in_changes_between_members_as_percent_of_their_mean_size": 7.3}, "LDA against r²SCAN+rVV10": {"on_each_member's_sign": {"agree": 3, "disagree": 0}, "on_each_pair's_order": {"agree": 3, "disagree": 0}, "mean_difference": -0.7, "mean_absolute_difference_as_percent_of_the_mean_size": 1.2, "mean_absolute_difference_in_changes_between_members_as_percent_of_their_mean_size": 15.3}, "HSE06 against r²SCAN+rVV10": {"on_each_member's_sign": {"agree": 3, "disagree": 0}, "on_each_pair's_order": {"agree": 3, "disagree": 0}, "mean_difference": -2.63, "mean_absolute_difference_as_percent_of_the_mean_size": 3.2, "mean_absolute_difference_in_changes_between_members_as_percent_of_their_mean_size": 13.3}}}, {"quantity": "the polarisation that reverses by the layered hexagonal structure, in μC/cm²", "methods_and_checks": ["DFT, from structures that the learned potential PET-MAD proposed. Each semilocal functional has its own relaxations, and any other method is a single point on those of r²SCAN+rVV10. The nearest checks against measurements follow, for r²SCAN+rVV10. The polarisation, against the remanent one of AlScN, AlBN, AlYN, AlGdN, GaScN and ZnMgO films: 7% off on 15 values (mark 10%); the changes are 37% off; 6 of 6 go the right way. This met our marks."], "members": [{"member": "Mg", "r²SCAN+rVV10": 131.2, "r²SCAN": 131.1, "PBEsol": 130.0, "LDA": 132.0}, {"member": "Ca", "r²SCAN+rVV10": 126.5, "r²SCAN": 126.3, "PBEsol": 125.3, "LDA": 127.1}, {"member": "Zn", "note": "No value, for a reason that its own record gives."}], "agreement": {"margin": 0.3, "all methods": {"on_each_member's_sign": {"agree": 2, "disagree": 0}, "on_each_pair's_order": {"agree": 1, "disagree": 0}}, "r²SCAN against r²SCAN+rVV10": {"on_each_member's_sign": {"agree": 2, "disagree": 0}, "on_each_pair's_order": {"agree": 1, "disagree": 0}, "mean_difference": -0.15, "mean_absolute_difference_as_percent_of_the_mean_size": 0.1, "mean_absolute_difference_in_changes_between_members_as_percent_of_their_mean_size": 2.1}, "PBEsol against r²SCAN+rVV10": {"on_each_member's_sign": {"agree": 2, "disagree": 0}, "on_each_pair's_order": {"agree": 1, "disagree": 0}, "mean_difference": -1.2, "mean_absolute_difference_as_percent_of_the_mean_size": 0.9, "mean_absolute_difference_in_changes_between_members_as_percent_of_their_mean_size": 0.0}, "LDA against r²SCAN+rVV10": {"on_each_member's_sign": {"agree": 2, "disagree": 0}, "on_each_pair's_order": {"agree": 1, "disagree": 0}, "mean_difference": 0.7, "mean_absolute_difference_as_percent_of_the_mean_size": 0.5, "mean_absolute_difference_in_changes_between_members_as_percent_of_their_mean_size": 4.3}}}]}